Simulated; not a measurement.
{"formula": "BiZnF5", "space_group": "C2/c", "property": "orbital make-up of the electronic states", "method": {"name": "r²SCAN, with Löwdin's projections of the states", "program": "our DFT code", "known_error": "In our tests on 61 crystals, our DFT code and VASP agreed within 0.05 eV on a centre and 1 point on a share nine times in ten, but another choice of orbitals often changes a share by 10 to 60% of itself, and typically moves a centre by 0.1 eV, or by 0.3 for an early metal's d and 0.7 for a metal's p."}, "notes": ["Our DFT code projects the states on free atoms' orbitals, made orthogonal by Löwdin's method, and our own script averages over energy, so counts and shares are approximate.", "A shell's centre is the mean energy of the middle 80% of its filled states, over all its element's atoms, and its marks are the means around their 10% and 90% points. Its count includes its share of the bonds, so a formally empty shell has one too.", "What a shell has below the lowest energy that is counted, as in the 2s bands of N, O and F, is left out, so its count can be short.", "In our tests against measurement (in arXiv:1505.05245 and arXiv:2007.11150), r²SCAN put the d states of Zn and Cd 1.6 to 3.2 eV too high.", "Energies are from the valence-band top, and states are counted down to −12 eV, or −17 for Bi 6s and Zn 3d. A shell may have gaps between its marks, so its centre is a mean and needn't be a level. Weight in a distant band can pull a mark far out, and the centre too.", "The shares of the highest filled and the lowest empty state are means over any states that are degenerate with them. Those within 0.3 eV can differ, since a flatter band nearby can outweigh that state.", "The rest of the states lies in shells that aren't named, such as most elements' outer s, or in no orbital, as between the atoms. Most metals' empty p shells aren't projected on, so their neighbours' counts and shares take in part of that weight.", "These states are calculated without spin–orbit coupling, which would split Bi 6p.", "The remaining notes are on the crystal's structure and ground state.", "Without spin–orbit coupling, the gap in r²SCAN of a compound of Pb, Bi or Po can be far wider than the real one, as it is in PbTe and Bi₂Te₃.", "With spin–orbit coupling a gap in r²SCAN is usually too narrow, so it needn't be nearer the real one than the gap without."], "caution": "The crystal's structure or ground state is in some doubt; see the notes after the results.", "structure": {"cell": {"a": 9.16, "b": 6.74, "c": 7.724, "beta": 114.88}, "sites": [["Bi", "4e", 0, 0.4465, 0.25], ["Zn", "4a", 0, 0, 0], ["F", "4e", 0, 0.0918, 0.25], ["F", "8f", 0.0033, 0.3071, 0.9582], ["F", "8f", 0.2357, 0.0091, 0.6194]], "relaxed_in": "r²SCAN", "starting_structure": "a calculated one from the Alexandria database"}, "values": {"filled_shells": {"Bi 6s": {"electrons_per_atom": 1.9, "centre_eV": -7.51, "lower_mark_eV": -9.6, "upper_mark_eV": -0.7}, "Bi 6p": {"electrons_per_atom": 0.9, "centre_eV": -4.49, "lower_mark_eV": -5.6, "upper_mark_eV": -2.3}, "Zn 3d": {"electrons_per_atom": 9.9, "centre_eV": -3.44, "lower_mark_eV": -5.1, "upper_mark_eV": -1.6}, "F 2p": {"electrons_per_atom": 5.7, "centre_eV": -3.18, "lower_mark_eV": -5.4, "upper_mark_eV": -1.7}}, "shares_within_0.3_eV_of_the_valence_band_top_percent": {"F 2p": 62, "Zn 3d": 21, "Bi 6s": 15, "Bi 6p": 1, "the rest": 1}, "shares_within_0.3_eV_of_the_conduction_band_bottom_percent": {"Bi 6p": 62, "F 2p": 9, "the rest": 29}, "shares_of_the_highest_filled_state_percent": {"F 2p": 61, "Zn 3d": 23, "Bi 6s": 14, "Bi 6p": 1, "the rest": 1}, "shares_of_the_lowest_empty_state_percent": {"Bi 6p": 60, "F 2p": 7, "the rest": 32}}, "ground_state": {"method": "r²SCAN", "program": "our DFT code", "energy_above_hull_meV_per_atom": 61, "magnetic_order": "none"}, "notes_on_the_results": {"notes": ["The remaining notes are on the crystal's structure and ground state.", "Learned potentials relaxed some other structures of this formula and put them higher, and DFT didn't calculate them, so one may still be lower."]}, "run_times": {"this_property": ["Our DFT code, r²SCAN single point with density of states (14 atoms, 100 k-points, 968-point k-mesh for the density of states): 23 s on 16 vCPUs (AMD EPYC)."]}}